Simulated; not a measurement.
{"formula": "SnO2", "space_group": "P4_2/mnm", "property": "point defect", "of": {"defect": "In on Sn's site"}, "method": {"name": "HSE06 supercell at one k-point, with the atoms relaxed from where r²SCAN left them after a search in PBEsol, and corrected for its size, with r²SCAN's changes of energy in a larger supercell of 144 atoms", "program": "VASP 6.6.1, with our DFT code for the band gap and the permittivities, and pydefect 0.10.1 for the correction", "known_error": "Only two deep acceptors' levels were checked, which were 0.06 and 0.13 eV deeper than measured; it binds localised holes less deeply than our study in r²SCAN, by up to 2 eV in the widest gaps; those tests had no larger supercell and no relaxation in the hybrid. This method failed a later check on impurities of many sorts, though it would have passed without the cases in Ge. It missed 11 of 52 measured levels, and we allowed at most a fifth. With each missed one put at a band edge, it was off by 17% of the gap on average, and a guess of mid-gap by 24%. That leaves out 54 more, which it hadn't settled or hadn't been run for. Of the 33 in hosts other than Ge it missed 2, and was off by 9%, against that guess's 24%."}, "notes": ["Charges from +1 to −1 were calculated, in a supercell of 72 atoms whose images lie 9.5 Å apart. There, at one mean-value k-point, away from Γ, VASP relaxed twelve defect structures with PBEsol, and then, with r²SCAN, the best at each charge that the defect held. A relaxation stops, often at its first step in the second functional, once it is predicted to gain under 4 meV more in the first or 8 meV in the second, and that gain is counted. One that runs out of steps may have up to 50 meV left. The size correction (after Kumagai and Oba) uses a static permittivity of 9.6 to 11.9 by axis.", "This In has no valence electron left to give once the defect's charge is −1, so at +1 the further holes are on the host's atoms. Only the nearest neighbours are listed, so longer bonds may be left out.", "The remaining notes are on the crystal's structure and ground state.", "The gap of an oxide of Zn, Cd, In or tetravalent Sn in r²SCAN is often half the real one."], "caution": "Some of these results are doubtful; see the notes after them.", "values": {"host_band_gap_eV": 2.84, "stable_charges": null, "transition_levels": [{"charges": "+1/0", "above_valence_band_eV": null, "below_conduction_band_eV": null}, {"charges": "0/-1", "above_valence_band_eV": null, "below_conduction_band_eV": null}]}, "structure": {"cell": {"a": 4.76, "c": 3.201}, "sites": [["Sn", "2a", 0, 0, 0], ["O", "4f", 0.3059, 0.3059, 0]], "relaxed_in": "r²SCAN", "starting_structure": "a measured one from the Crystallography Open Database"}, "ground_state": {"method": "r²SCAN", "program": "our DFT code", "energy_above_hull_meV_per_atom": 0, "magnetic_order": "none"}, "notes_on_the_results": {"notes": ["VASP then relaxed the perfect cell and three of the defect's structures in HSE06, on the same lattice. The perfect cell's atoms hardly moved. The valence-band top is the perfect cell's highest level, moved by r²SCAN's step from its k-point to the true top, and the gap of 2.8 eV is HSE06's by our DFT code. These values leave out spin–orbit coupling, which hardly changes the ground state's gap.", "With r²SCAN, VASP also relaxed the states that are stable or nearly so in a larger supercell, of 144 atoms whose images lie 13.5 Å apart, and corrected them likewise. That changed their energies by +0.01 eV at 0 and +0.03 eV at −1. HSE06 wasn't run in that cell, and its energies at those charges are given the same changes.", "As the Fermi level rises through the gap, the defect's charge seems to go from +1 to 0, then −1. (+1/0) isn't settled: at a charge of 0, the study in r²SCAN, with self-interaction taken out, traps its hole, and the hybrid binds it less than that study does, and by under 0.6 eV if at all, starting from a structure from that study. The charge of +1 may not be stable at all, since the state at a charge of 0 may lie lower. (0/−1) isn't settled: at a charge of 0, the study in r²SCAN, with self-interaction taken out, traps its hole, and the hybrid binds it less than that study does, and by under 0.6 eV if at all, starting from a structure from that study. Whatever that state's energy, the charges +1 and −1 cross 0.26 eV above the valence-band top and 2.58 eV below the conduction-band bottom, so the acceptor level is at least that deep.", "Counting from the valence-band top, the study from r²SCAN's energies, in the same gap, has (0/−1) at 0.85 eV. That study's energy at a charge of 0 isn't plain r²SCAN's, whose self-interaction tends to spread a carrier. The trapped hole's energy is taken from its orbital, as calculated in the same structure without that carrier.", "At a charge of −1, it has 6 O at 2.14 Å, where Sn had 6 O at 2.06 Å. At a charge of +1, it has 6 O at 2.02 to 2.34 Å, where Sn had 6 O at 2.06 Å, and lies 0.3 Å off the site, and one O atom has moved 1.1 Å off its site, and two O have formed a bond of 1.50 Å.", "The defect's own relaxation in HSE06 gained 0.04 eV at +1 and 0.01 eV at −1. With self-interaction taken out, the study in r²SCAN traps a hole 0.85 eV from the valence-band top, at a charge of 0. Methods can differ by half an eV or more on such a carrier, even on one structure.", "These further numbers aren't settled. A state at a charge of 0 isn't counted, since a carrier is bound less than in r²SCAN with its self-interaction taken out. If it is counted, then by HSE06's own states, at +1, 0 and −1, (+1/0) lies 0.00 eV above the valence-band top, and (0/−1) lies 0.52 eV above the valence-band top.", "No starting structure put a second hole into the first one's distortion, so a state with two may lie lower than any here, which would deepen its level or add one.", "HSE06 often makes so wide a gap too narrow, by a few tenths of an eV or, in the widest, by over 2 eV, so levels may lie further from one edge or both than is given, and one just inside the true gap may be missed.", "This defect has settled charges or levels only in r²SCAN, so no other functional confirms them. The defect wasn't calculated in DD-RSH-CAM.", "Across a series of dopants on Sn's site in this crystal, r²SCAN, HSE06 and DD-RSH-CAM only partly agree on the trend of the levels that all three give as values. Among 12 dopants, 15 pairs of those levels have the same charges and lie at least 5% of the gap apart in some functional, and all three put 10 of these pairs in the same order. That leaves out any level that one of them doesn't settle, on which they may agree less. On whether a dopant can turn positive, negative, both or neither anywhere in the gap, they agree for 8 of the 12 whose stable charges all three give."]}, "run_times": {"this_property": ["Our DFT code, r²SCAN single point (6 atoms, 175 k-points): 2 s on 4 vCPUs (AMD EPYC).", "Our DFT code, HSE06 single point (6 atoms, 175 k-points): 9 s on 16 vCPUs (AMD EPYC).", "Our DFT code, r²SCAN single point with band energies (6 atoms, 250 k-points, bands at 4 k-points): 5 s on 4 vCPUs (AMD EPYC).", "Our DFT code, r²SCAN DFPT Γ-point phonons, permittivity and Born charges with their ground state (6 atoms, 192 k-points, further k-points of its own for the field's response): 4 s on one H100 GPU.", "pydefect, finite-size charge corrections, 21 runs: 2 to 4 s each on 4 vCPUs (AMD EPYC), summing to 54 s.", "Its runs, timed or not, include those on the perfect crystal, and the semilocal search for the defect's structures."]}}